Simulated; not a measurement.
{"material": "amorphous HfO₂", "defect": "Al in place of Hf", "method": "These results are calculated by density functional theory, in the hybrid HSE06 unless a key names another functional. The film is modelled by 6 periodic cells, with no surface, which were chosen from 12 for a low energy and a wide gap. First the learned potential PET-MAD-S 1.6 quenched them from the melt at about 70 K/ps, with springs to keep hot anions from pairing. r²SCAN then aged each by keeping whichever of over 100 local disturbances lowered it, and r²SCAN+rVV10 relaxed it to zero stress. Plain r²SCAN then relaxed its atoms once more. Each site is a random Hf atom of a cell. The film only relaxes about the defect, and isn't melted or annealed with it, so an impurity that was there during growth may be bonded otherwise. Our plane-wave PAW DFT code relaxed each charge at fixed volume and spin, first in r²SCAN (500 eV) from distorted starts and from the neighbouring charges' structures, and then in HSE06 (450 eV) from the best of those, at Γ. Spin–orbit coupling and zero-point motion are left out. Charged cells have Kumagai and Oba's correction, and vertical levels that of Gake et al., both in our own code, with the film's dielectric constants from perturbation theory in r²SCAN, at Γ in one to three of its cells.", "known_error": "In our tests, mostly on vacancies, H and main-group guests in oxides and nitrides, a site's thermodynamic level in HSE06 moved by 0.05 eV in VASP at the same structures (root mean square), by 0.2 in a cell four times as large, and by 0.2 with 60% more starts, which moved a mean of six sites by 0.1. Most hardly moved, and a few by 1 eV or more. Those starts moved HSE06's vertical levels by 0.4 eV, and formation energies in both HSE06 and r²SCAN by 0.2, apart from two sites in Si₃N₄. Where we compared them, HSE06's gaps of such cells lay from about 1.5 eV under measured ones (SiO₂ and AlN) to about 1 over (Nb₂O₅), so whether a level near an edge is in a real film's gap isn't settled.", "check_against_measurements": "In HSE06, eleven vertical levels in amorphous oxides were 0.9 eV from measured absorption, photoemission and detrapping energies (root mean square), which misses our bar of 0.6, though an absorption also has the attraction that these leave out. The error in a change was 1.2 eV, against 2.1 for predicting none. HSE06's thermodynamic levels in two silicate glasses failed against redox potentials in melts: under 80% of pairs were in order, and changes were worse than predicting none. A melt compensates each charge and these cells don't, and the errors follow the defect's charge, by about 1 eV for each unit.", "definitions": "A level is the Fermi level at which two relaxed charges are equal in energy, whatever barrier lies between them. A vertical level keeps the atoms of its first charge, and has no attraction between electron and hole. Each method's edges are its own highest filled and lowest empty levels of the same cell with nothing added. They can be tail states, and they and the film's own traps can lie on the miscoordinated atoms that a fast quench leaves. U is the level at which a charge gains an electron less that at which it loses one. It is given only at sites where every carrier is on or beside the defect, and the spin on the Al changes in both steps with no bond between anions made or broken, so its mean needn't be the difference of the mean levels. A carrier counts as spread if under about half of it lies in a sphere of 15 atoms' volume. So small a cell can't hold a shallow, hydrogen-like state. A state with no unpaired electron is spin-restricted. Each method has its own state of each charge, which is the lowest that it found, except that one with a spread carrier has to be 0.7 eV lower to count, and one with a carrier trapped elsewhere 0.5 eV. Charges that weren't tried can be lower, as the film itself can trap further carriers. A bond is any contact within 0.45 Å of the covalent radii's sum that no third atom bridges at over 80°. Formation energies have the Fermi level at the method's own valence edge, and exchange atoms with fcc Al and hcp Hf. They leave out what the glass itself gained, where undoing the defect shows a gain. If the Al held all the change, its formal valence would be the charge plus 4. An atom's spin or share is that in its Voronoi cell.", "charges_tried": ["0", "−1"], "site": "4 of 6", "place_angstrom": [9.93, 0.0, 9.22], "bonds_of_the_Hf_that_was_there_in_r2scan": "O at 2.03, O at 2.04, O at 2.15, O at 2.17, O at 2.20, O at 2.23, O at 2.33 Å", "the_host_cells_atoms_by_number_of_bonds_in_r2scan": {"Hf": {"5": 1, "6": 12, "7": 23}, "O": {"2": 1, "3": 48, "4": 23}}, "structure_before_relaxing_made_from_the_r2scan_host": {"lattice_angstrom": [[10.731, 0.354, -0.204], [0.352, 11.184, -0.263], [-0.196, -0.263, 11.079]], "positions_angstrom": {"Hf1": [8.15, 4.39, 10.36], "Hf2": [6.52, 8.17, 0.96], "Hf3": [5.05, 9.75, 4.28], "Hf4": [5.68, 4.62, 1.51], "Hf5": [9.13, 2.59, 6.93], "Hf6": [9.82, 0.9, 3.98], "Hf7": [9.76, 9.43, 1.29], "Hf8": [4.0, 7.22, 2.78], "Hf9": [4.37, 0.43, 7.4], "Hf10": [1.1, 4.89, 3.71], "Hf11": [6.21, 9.71, 9.57], "Hf12": [2.88, 9.16, 7.96], "Hf13": [6.88, 1.65, 9.15], "Hf14": [8.8, 4.62, 2.67], "Hf15": [0.75, 5.02, 8.54], "Hf16": [2.84, 2.95, 1.49], "Hf17": [4.22, 3.53, 9.6], "Hf18": [8.93, 1.56, 1.19], "Hf19": [5.09, 0.73, 1.25], "Hf20": [7.72, 10.66, 6.11], "Hf21": [0.79, 6.07, 0.69], "Hf22": [3.02, 6.62, 5.92], "Hf23": [1.5, 8.84, 3.81], "Hf24": [3.48, 6.77, 10.52], "Hf25": [1.32, 0.41, 6.57], "Hf26": [8.81, 7.66, 9.38], "Hf27": [3.44, 3.35, 5.3], "Hf28": [8.58, 8.11, 4.08], "Hf29": [6.67, 1.88, 3.67], "Hf30": [6.2, 4.93, 4.94], "Hf31": [9.03, 5.56, 6.01], "Hf32": [1.25, 0.03, 1.23], "Hf33": [10.7, 8.42, 6.75], "Hf34": [1.67, 1.64, 9.66], "Hf35": [5.88, 6.75, 8.15], "O36": [5.63, 9.95, 0.49], "O37": [5.1, 6.67, 1.01], "O38": [7.47, 6.11, 9.5], "O39": [10.81, 1.42, 2.28], "O40": [2.19, 3.48, 8.79], "O41": [7.95, 0.95, 5.09], "O42": [9.07, 11.05, 2.36], "O43": [10.54, 1.93, 5.62], "O44": [8.76, 2.49, 3.21], "O45": [7.03, 6.04, 6.59], "O46": [2.13, 6.72, 3.82], "O47": [0.91, 9.97, 7.49], "O48": [4.83, 2.74, 2.04], "O49": [7.5, 5.55, 1.09], "O50": [7.88, 6.13, 4.14], "O51": [3.53, 10.28, 5.97], "O52": [2.49, 0.38, 8.3], "O53": [5.38, 7.78, 9.98], "O54": [5.5, 0.1, 5.78], "O55": [1.67, 4.58, 1.75], "O56": [1.22, 2.21, 0.44], "O57": [6.34, -0.13, 8.14], "O58": [2.55, 7.16, 1.2], "O59": [5.06, 2.26, 8.2], "O60": [8.18, 8.28, 2.1], "O61": [4.12, 7.58, 7.42], "O62": [6.98, 1.55, 1.65], "O63": [10.22, 4.3, 7.11], "O64": [2.44, 3.2, 3.6], "O65": [2.91, 1.73, 6.24], "O66": [9.73, 9.28, 8.5], "O67": [1.78, 5.71, 10.11], "O68": [10.23, 11.03, 0.0], "O69": [3.05, 0.75, 1.72], "O70": [9.72, 6.76, 7.74], "O71": [7.91, 3.78, 5.74], "O72": [10.1, 5.19, 10.02], "O73": [3.5, 1.85, 10.62], "O74": [8.49, 0.78, 7.7], "O75": [9.36, 9.54, 5.64], "O76": [4.84, 5.41, 3.28], "O77": [4.58, 10.01, 8.48], "O78": [1.73, 8.3, 5.84], "O79": [1.09, 10.66, 4.57], "O80": [3.34, 9.27, 3.18], "O81": [6.86, 3.97, 3.11], "O82": [3.91, 4.5, 0.41], "O83": [5.89, 0.49, 10.49], "O84": [5.64, 8.46, 2.71], "O85": [1.08, 9.51, 1.84], "O86": [5.39, 2.95, 4.89], "O87": [10.1, 4.61, 4.29], "O88": [6.19, 3.38, 10.49], "O89": [7.15, 8.39, 8.21], "O90": [10.33, 7.99, -0.09], "O91": [2.65, 8.36, 9.71], "O92": [4.42, 7.64, 4.81], "O93": [6.98, 9.12, 4.89], "O94": [10.78, 1.75, 8.21], "O95": [1.06, -0.29, 10.27], "O96": [4.49, 5.06, 6.08], "O97": [8.91, 12.51, 9.95], "O98": [8.02, 9.16, -0.31], "O99": [4.52, 5.47, 9.13], "O100": [-0.42, 8.39, 3.39], "O101": [1.52, 6.6, 7.56], "O102": [5.43, 0.21, 3.24], "O103": [2.0, 4.79, 5.6], "O104": [8.94, 3.34, 11.97], "O105": [10.29, 6.02, 2.15], "O106": [8.04, 3.32, 8.59], "O107": [10.03, 7.14, 5.25], "Al108": [9.93, 0.0, 9.22]}}, "gap_in_hse06_ev": 5.55, "gap_in_r2scan_ev": 4.42, "levels": [{"charges": "0/−1", "above_valence_edge_in_hse06_ev": 1.05, "below_conduction_edge_in_hse06_ev": 4.5, "above_valence_edge_in_r2scan_ev": 0.36, "notes_on_hse06": ["Here a carrier lies mainly on the film's atoms beyond the defect's first neighbours at charge 0, in a trap that the film has anyway or that the defect made."]}], "states_in_hse06": [{"charge": "0", "unpaired_electrons": 1, "carriers": "some trapped elsewhere in the film", "lowest_of_the_charges_tried_at_fermi_levels": "below 1.05 eV", "formation_energy_in_r2scan_ev": 4.68, "bonds_of_the_added_Al": "O at 1.80, O at 1.83, O at 1.85, O at 1.87, O at 2.11 Å", "atoms_with_most_spin": [{"atom": "O92", "spin": 0.68, "from_the_added_atom_angstrom": 6.5, "bonds": "Hf at 2.18, Hf at 2.22, Hf at 2.28 Å"}, {"atom": "O80", "spin": 0.31, "from_the_added_atom_angstrom": 6.5, "bonds": "Hf at 2.01, Hf at 2.15, Hf at 2.16 Å"}], "other_minima": [{"uncorrected_energy_over_this_in_hse06_ev": 0.06, "unpaired_electrons": 1}, {"uncorrected_energy_over_this_in_hse06_ev": 0.4, "unpaired_electrons": 1}, {"uncorrected_energy_over_this_in_hse06_ev": 1.03, "unpaired_electrons": 1, "carriers": "on or beside the defect"}], "unpaired_electrons_tried_in_either_method": [1], "starts": {"HSE06": 4, "r²SCAN": 12}, "largest_force_ev_per_angstrom": 0.011, "relaxed_positions_of_atoms_that_moved_over_0.15_angstrom": {"Hf1": [8.21, 4.23, 10.44], "Hf12": [3.0, 9.15, 7.79], "Hf18": [8.9, 1.7, 1.28], "Hf20": [7.83, 10.66, 6.22], "Hf32": [1.09, 0.07, 1.1], "O41": [8.11, 1.06, 5.35], "O42": [9.01, 11.05, 2.59], "O43": [10.66, 2.03, 5.53], "O47": [1.0, 9.95, 7.35], "O51": [3.66, 10.32, 5.9], "O54": [5.64, 0.17, 5.79], "O66": [9.91, 9.27, 8.49], "O68": [10.02, 11.2, 0.17], "O69": [2.98, 0.69, 1.59], "O74": [8.73, 0.61, 7.9], "O77": [4.7, 9.97, 8.35], "O80": [3.37, 9.16, 3.29], "O91": [2.7, 8.39, 9.56], "O92": [4.31, 7.79, 4.77], "O94": [10.91, 1.68, 7.95], "O95": [0.74, -0.29, 10.15], "O97": [8.71, 13.21, 10.21], "O104": [9.14, 3.49, 12.16], "O106": [7.97, 3.29, 8.41], "Al108": [10.23, -0.19, 8.67]}}, {"charge": "−1", "unpaired_electrons": 0, "lowest_of_the_charges_tried_at_fermi_levels": "above 1.05 eV", "formation_energy_in_r2scan_ev": 5.04, "correction_included_in_hse06_ev": 0.33, "bonds_of_the_added_Al": "O at 1.80, O at 1.84, O at 1.85, O at 1.87, O at 2.09 Å", "other_minima": [{"uncorrected_energy_over_this_in_hse06_ev": 0.11, "unpaired_electrons": 0}], "unpaired_electrons_tried_in_either_method": [0], "starts": {"HSE06": 2, "r²SCAN": 9}, "largest_force_ev_per_angstrom": 0.041, "relaxed_positions_of_atoms_that_moved_over_0.15_angstrom": {"Hf1": [8.2, 4.25, 10.44], "Hf18": [8.88, 1.71, 1.29], "Hf32": [1.07, 0.08, 1.09], "O41": [8.06, 1.06, 5.36], "O42": [8.99, 11.05, 2.58], "O66": [9.89, 9.29, 8.48], "O68": [10.0, 11.21, 0.16], "O69": [2.96, 0.71, 1.57], "O73": [3.38, 1.89, 10.53], "O74": [8.68, 0.63, 7.92], "O94": [10.86, 1.68, 7.96], "O95": [0.72, -0.27, 10.14], "O97": [8.7, 13.23, 10.22], "O104": [9.11, 3.5, 12.18], "O106": [7.94, 3.3, 8.42], "Al108": [10.2, -0.17, 8.66]}}]}